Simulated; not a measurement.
{"material": "amorphous SiO₂/largely crystalline HfO₂ with an oxide layer of 75% Ge and 25% Sr", "family": "dipole layers between amorphous silica and largely crystalline hafnia", "design": {"dopant": "Ge", "codopant": "Sr", "share": 25}, "added_cations_1e14_per_cm2": {"Ge": 5.44, "Sr": 1.81}, "method": "Learned potentials made this structure. NEP89 quenched the two films, and PET-MAD relaxed them, and then, with every mass set to 25 u, melted the middle of the stack at 5000 K, held it at 3200 K for 4.5 ps, cooled it to 1400 K in 9 ps and then to 100 K, and relaxed it. r²SCAN at 500 eV (PAW, Γ point, dipole correction) then relaxed it for up to 12 steps, towards 0.12 eV/Å. Atoms tagged 0 stayed where the potentials put them, and those tagged 2 moved as one body. The undoped stacks' and crystalline oxides' values were calculated beforehand in the DFT code, with the same PAW files. A threshold shift is the vacuum step of a blank, which is the same stack with a layer of HfO₂, less this stack's.", "check_against_measurements": "This method missed its check: for six elements, differences between mean shifts were 0.32 V off, where 0.25 was allowed and predicting no change gives 0.44. That supports a large change's direction, and not its size. The other quantities are unchecked. No measured shift was compared for Ge. Measured with Sr alone, in other stacks: the most negative of five caps of unknown dose (Kirsch et al., Applied Physics Letters, 2008), whose shifts were 0.25 to 0.6 V in size (Sivasubramani et al., VLSI Symposium 2007).", "limits": "There is no silicon channel, gate metal or fixed charge, and the layer was put at the interface by hand. The potentials have no explicit long-range electrostatics. PET-MAD's energies favour large dipoles more than r²SCAN's do, so it probably exaggerates differences between layers. The slab's free faces can set its gap. The melt's height is fixed by an assumed volume for each oxide, which the added thickness mostly repeats.", "note": "This is one small glass. Its step scatters from glass to glass by 0.6 to 1.2 V, depending on the layer, so only the mean of many is a prediction. A state's shares are as the DFT code divides it among the atoms, and another division would give other shares.", "zero_of_the_shifts": "The blank only adds HfO₂ to HfO₂, which should shift nothing, yet its vacuum step lies 0.26 ± 0.05 V from that of the stack with no layer, for an unknown cause. So the zero of these shifts is unsure by about that much, and those from the blank were mostly more negative than the measured ones.", "threshold_shift_of_all_cells_V": {"mean": -0.5, "standard_error": 0.07, "cells": 128, "mean_from_the_stack_with_no_layer": -0.235}, "r2SCAN": {"vacuum_step_hafnia_less_silica_eV": 0.131, "slab_gap_eV": 3.198, "highest_filled_state_shares": {"O": 0.94, "Si": 0.0, "Hf": 0.06, "Sr": 0.0, "Ge": 0.0}, "lowest_empty_state_shares": {"O": 0.63, "Si": 0.11, "Hf": 0.01, "Sr": 0.01, "Ge": 0.23}, "threshold_shift_V": -1.593, "largest_force_left_eV_per_angstrom": 0.068, "dopants": {"Ge": {"effective_coordination_number": 3.92, "oxygen_bond_angstrom": 1.765, "share_of_its_oxygens_on_Si": 0.27, "share_of_its_oxygens_on_Hf": 0.59}, "Sr": {"effective_coordination_number": 4.67, "oxygen_bond_angstrom": 2.517, "share_of_its_oxygens_on_Si": 0.36, "share_of_its_oxygens_on_Hf": 0.45}}, "Si_O_Si_bridges": 43, "oxygens_on_one_Si": 10, "O_O_bonds": 0}, "structure_from_the_learned_potentials": {"cell_angstrom": [10.5, 10.5, 29.0], "elements": "O Si O O O O O O O O O O O Si Si Si O O Si Si O O O O Si Si O Si Si O Si O Si O O O O Si O Si Si O O O Si O O O O O Si O O O O O O O Si O Si O Si O O Si Si Si Si O O O Hf O O Hf Hf O O O O O O O O O O O O Hf O O O Hf O Hf O O O O O O Hf O Hf O O Hf Hf Hf O O Hf O O O Hf Hf O O O O Hf O Hf Hf O Hf O Hf O Hf O O Hf Hf O O O Hf O O O Hf O O Sr O O O O O O Sr Ge Ge O O O O Ge Ge Ge Ge O O", "tags": "0110011100010000110011011111000110010011100000101001011000011110001100111112112222211121222111121121222111221121222211221121212211222112221112121111111111111111111111", "positions_angstrom": [[9.02, 7.674, 6.054], [8.662, 10.349, 13.311], [1.452, 5.669, 10.522], [6.569, 7.898, 8.664], [5.704, 0.952, 7.706], [3.177, 7.635, 10.618], [7.401, 7.892, 12.8], [3.041, 1.781, 9.654], [7.184, 9.766, 6.116], [5.627, 4.313, 5.488], [6.888, 3.154, 7.372], [0.423, 4.44, 12.978], [9.786, 10.264, 6.014], [10.114, 6.482, 6.392], [3.222, 9.884, 6.334], [6.782, 3.162, 5.744], [9.76, 9.912, 12.14], [1.882, 9.014, 12.487], [4.653, 4.762, 6.754], [9.652, 3.538, 6.028], [5.576, 5.913, 10.336], [0.64, 8.179, 10.32], [3.261, 10.345, 7.886], [5.667, 2.649, 9.741], [8.556, 7.276, 11.917], [1.82, 7.102, 9.892], [2.324, 10.067, 10.302], [0.383, 8.724, 11.868], [9.175, 4.836, 8.65], [6.327, 1.685, 5.254], [5.993, 0.391, 6.182], [6.812, 9.991, 10.22], [3.099, 9.063, 11.355], [0.166, 2.249, 5.887], [3.303, 5.57, 6.329], [4.21, 5.973, 12.697], [5.41, 5.811, 7.719], [2.508, 6.942, 6.746], [5.022, 1.286, 11.643], [7.765, 4.866, 13.131], [7.678, 8.852, 9.371], [2.224, 7.022, 8.338], [3.272, 8.268, 6.254], [9.987, 6.098, 7.984], [8.67, 9.215, 6.544], [1.891, 0.118, 5.713], [8.461, 7.901, 10.426], [4.352, 3.371, 7.59], [8.524, 5.62, 11.855], [10.084, 5.055, 5.582], [0.534, 0.724, 6.416], [7.906, 5.838, 14.39], [1.067, 7.062, 6.034], [4.642, 9.381, 11.786], [6.29, 4.504, 12.498], [8.748, 9.251, 8.166], [8.274, 3.358, 5.172], [9.363, 3.619, 7.612], [5.638, 2.512, 8.179], [4.073, 3.758, 11.334], [5.94, 10.382, 11.563], [5.242, 7.548, 14.559], [5.022, 5.095, 11.628], [4.597, 10.316, 5.614], [0.81, 0.624, 8.046], [6.348, 6.304, 8.919], [4.287, 2.329, 10.565], [4.215, 6.309, 14.307], [2.168, 0.381, 8.936], [7.698, 5.417, 8.914], [7.089, 0.114, 12.737], [9.802, 4.235, 10.031], [0.197, 7.48, 18.693], [8.819, 3.357, 18.275], [7.327, 8.846, 20.103], [1.906, 0.764, 23.395], [2.018, 10.498, 19.754], [10.198, 3.007, 15.967], [3.655, 7.163, 23.826], [3.654, 9.97, 23.767], [7.153, 9.972, 23.775], [7.156, 1.913, 23.825], [3.655, 4.72, 23.772], [7.118, 0.865, 19.608], [7.03, 3.56, 20.126], [3.727, 6.193, 20.194], [8.895, 4.767, 21.819], [1.429, 3.967, 17.868], [8.904, 7.488, 22.011], [8.904, 0.766, 23.397], [5.404, 10.015, 21.814], [5.897, 3.836, 17.742], [1.93, 9.004, 18.291], [5.331, 10.238, 19.638], [0.113, 8.885, 20.215], [1.905, 6.015, 23.399], [6.947, 6.056, 19.581], [6.786, 6.464, 16.645], [8.894, 10.016, 21.813], [9.239, 1.158, 14.014], [7.153, 4.722, 23.78], [5.404, 4.766, 21.818], [5.406, 0.765, 23.399], [8.619, 0.794, 17.52], [5.268, 4.771, 19.717], [3.578, 8.905, 20.21], [3.655, 1.911, 23.825], [0.156, 3.351, 22.299], [0.224, 2.471, 18.03], [1.875, 4.843, 19.684], [1.903, 4.762, 21.817], [2.116, 1.241, 17.936], [3.657, 8.6, 22.296], [1.906, 2.236, 22.008], [5.405, 7.488, 22.014], [1.902, 10.011, 21.812], [3.597, 7.498, 18.749], [8.825, 4.886, 19.671], [0.153, 9.97, 23.765], [0.156, 7.163, 23.825], [3.741, 0.852, 20.012], [9.175, 8.937, 18.184], [0.156, 8.6, 22.295], [0.116, 0.916, 19.495], [7.155, 3.356, 22.302], [8.925, 10.292, 19.727], [7.156, 7.164, 23.828], [3.656, 3.352, 22.299], [0.189, 3.516, 20.077], [7.125, 2.213, 18.033], [0.157, 1.911, 23.824], [8.904, 6.017, 23.402], [5.407, 2.238, 22.013], [7.428, 8.853, 16.557], [7.316, 7.654, 18.375], [5.406, 6.016, 23.403], [8.905, 2.24, 22.011], [0.154, 4.721, 23.77], [8.251, 3.411, 13.565], [7.152, 7.65, 14.861], [3.603, 3.656, 20.116], [1.905, 7.485, 22.01], [7.305, 2.392, 15.878], [7.155, 8.605, 22.299], [0.117, 6.017, 20.082], [3.823, 2.148, 15.639], [0.956, 5.301, 15.641], [3.032, 9.945, 16.066], [10.088, 7.448, 12.508], [8.614, 9.319, 14.595], [0.146, 10.381, 16.233], [4.505, 5.831, 17.896], [1.904, 6.44, 18.336], [5.484, 2.527, 14.133], [5.582, 5.211, 16.685], [3.57, 1.034, 16.885], [9.034, 6.384, 18.207], [0.55, 7.763, 16.462], [5.168, 0.876, 17.782], [5.37, 8.522, 18.404], [0.169, 4.873, 11.407], [8.838, 2.543, 15.013], [1.484, 9.249, 16.518], [8.956, 9.822, 16.525], [5.003, 4.946, 15.049], [2.806, 6.471, 14.946]]}, "structure_after_r2SCAN": {"cell_angstrom": [10.5, 10.5, 29.0], "elements": "O Si O O O O O O O O O O O Si Si Si O O Si Si O O O O Si Si O Si Si O Si O Si O O O O Si O Si Si O O O Si O O O O O Si O O O O O O O Si O Si O Si O O Si Si Si Si O O O Hf O O Hf Hf O O O O O O O O O O O O Hf O O O Hf O Hf O O O O O O Hf O Hf O O Hf Hf Hf O O Hf O O O Hf Hf O O O O Hf O Hf Hf O Hf O Hf O Hf O O Hf Hf O O O Hf O O O Hf O O Sr O O O O O O Sr Ge Ge O O O O Ge Ge Ge Ge O O", "tags": "0110011100010000110011011111000110010011100000101001011000011110001100111112112222211121222111121121222111221121222211221121212211222112221112121111111111111111111111", "positions_angstrom": [[9.02, 7.674, 6.054], [8.52, 10.252, 13.214], [1.354, 5.677, 10.51], [6.569, 7.898, 8.664], [5.704, 0.952, 7.706], [3.107, 7.631, 10.593], [7.222, 7.751, 12.634], [2.998, 1.778, 9.579], [7.184, 9.766, 6.116], [5.627, 4.313, 5.488], [6.888, 3.154, 7.372], [0.384, 4.334, 12.94], [9.786, 10.264, 6.014], [10.114, 6.482, 6.392], [3.222, 9.884, 6.334], [6.782, 3.162, 5.744], [9.64, 9.836, 12.057], [1.773, 8.973, 12.454], [4.653, 4.762, 6.754], [9.652, 3.538, 6.028], [5.52, 5.903, 10.283], [0.58, 8.177, 10.266], [3.261, 10.345, 7.886], [5.653, 2.636, 9.736], [8.471, 7.196, 11.852], [1.758, 7.092, 9.876], [2.282, 10.073, 10.301], [0.284, 8.673, 11.82], [9.175, 4.836, 8.65], [6.327, 1.685, 5.254], [5.993, 0.391, 6.182], [6.765, 9.976, 10.167], [3.012, 9.039, 11.353], [0.166, 2.249, 5.887], [3.303, 5.57, 6.329], [3.952, 5.918, 12.505], [5.41, 5.811, 7.719], [2.508, 6.942, 6.746], [4.923, 1.23, 11.556], [7.644, 4.785, 13.027], [7.672, 8.847, 9.361], [2.224, 7.022, 8.338], [3.272, 8.268, 6.254], [9.987, 6.098, 7.984], [8.67, 9.215, 6.544], [1.891, 0.118, 5.713], [8.453, 7.86, 10.374], [4.352, 3.371, 7.59], [8.479, 5.538, 11.78], [10.084, 5.055, 5.582], [0.534, 0.724, 6.416], [7.776, 5.749, 14.285], [1.067, 7.062, 6.034], [4.561, 9.341, 11.757], [6.152, 4.505, 12.414], [8.748, 9.251, 8.166], [8.274, 3.358, 5.172], [9.363, 3.619, 7.612], [5.638, 2.512, 8.179], [3.976, 3.725, 11.229], [5.846, 10.328, 11.492], [4.974, 7.459, 14.315], [4.899, 5.077, 11.536], [4.597, 10.316, 5.614], [0.81, 0.624, 8.046], [6.348, 6.304, 8.919], [4.238, 2.302, 10.501], [3.909, 6.249, 14.11], [2.168, 0.381, 8.936], [7.698, 5.417, 8.914], [6.963, 0.036, 12.662], [9.79, 4.193, 10.004], [-0.217, 7.273, 18.4], [8.432, 3.183, 18.028], [6.903, 8.622, 19.829], [1.471, 0.511, 23.108], [1.606, 10.266, 19.492], [9.901, 2.879, 15.825], [3.22, 6.91, 23.539], [3.22, 9.717, 23.48], [6.719, 9.718, 23.488], [6.722, 1.66, 23.538], [3.22, 4.467, 23.485], [6.703, 0.633, 19.35], [6.586, 3.309, 19.807], [3.287, 5.974, 19.898], [8.46, 4.514, 21.532], [1.134, 3.716, 17.644], [8.469, 7.235, 21.724], [8.47, 0.513, 23.11], [4.969, 9.762, 21.526], [5.49, 3.62, 17.44], [1.523, 8.781, 18.01], [4.906, 10.022, 19.359], [-0.301, 8.645, 19.934], [1.471, 5.762, 23.112], [6.521, 5.832, 19.291], [6.385, 6.297, 16.392], [8.459, 9.762, 21.526], [9.085, 1.054, 13.906], [6.718, 4.469, 23.493], [4.969, 4.513, 21.531], [4.972, 0.512, 23.111], [8.243, 0.645, 17.296], [4.832, 4.545, 19.437], [3.152, 8.674, 19.919], [3.22, 1.658, 23.538], [-0.279, 3.098, 22.012], [-0.128, 2.265, 17.838], [1.484, 4.647, 19.414], [1.468, 4.509, 21.529], [1.717, 1.014, 17.684], [3.222, 8.347, 22.009], [1.471, 1.983, 21.72], [4.97, 7.234, 21.726], [1.468, 9.758, 21.525], [3.176, 7.288, 18.451], [8.412, 4.7, 19.39], [-0.282, 9.717, 23.477], [-0.279, 6.91, 23.538], [3.323, 0.622, 19.763], [8.77, 8.744, 17.932], [-0.279, 8.346, 22.008], [-0.292, 0.69, 19.276], [6.72, 3.103, 22.015], [8.518, 10.086, 19.485], [6.722, 6.911, 23.54], [3.221, 3.098, 22.012], [-0.215, 3.294, 19.797], [6.751, 2.048, 17.841], [-0.278, 1.658, 23.537], [8.469, 5.764, 23.115], [4.973, 1.985, 21.726], [7.03, 8.738, 16.321], [6.895, 7.463, 18.125], [4.971, 5.763, 23.116], [8.47, 1.986, 21.724], [-0.281, 4.468, 23.483], [8.144, 3.322, 13.381], [6.865, 7.518, 14.684], [3.194, 3.427, 19.834], [1.47, 7.232, 21.722], [6.988, 2.264, 15.629], [6.72, 8.352, 22.012], [-0.295, 5.8, 19.782], [3.41, 1.967, 15.39], [0.74, 5.119, 15.495], [2.644, 9.749, 15.792], [9.999, 7.381, 12.45], [8.39, 9.174, 14.44], [-0.207, 10.231, 16.093], [4.074, 5.61, 17.616], [1.484, 6.22, 18.02], [5.139, 2.451, 14.019], [5.202, 5.032, 16.446], [3.164, 0.832, 16.624], [8.609, 6.195, 17.936], [0.126, 7.59, 16.162], [4.745, 0.657, 17.52], [4.95, 8.297, 18.117], [0.089, 4.856, 11.41], [8.562, 2.424, 14.862], [1.1, 9.053, 16.247], [8.602, 9.674, 16.33], [4.641, 4.839, 14.796], [2.51, 6.452, 14.755]]}, "run_times": ["melt and quench of 2 cells with the learned potential PET-MAD, 64 runs (166 atoms): 2,012 to 7,295 s each on 4 vCPUs (AMD EPYC, Intel Xeon).", "r²SCAN relaxation, 128 runs (166 atoms): 103 to 1,021 s each on 16 vCPUs (AMD EPYC, Intel Xeon).", "HSE06 single point, 4 runs (166 atoms): 735 to 802 s each on 16 vCPUs (AMD EPYC, Intel Xeon)."]}